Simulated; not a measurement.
{"formula": "C15H19NO4", "space_group": "P-1", "property": "spin–orbit splittings at the band edges", "method": {"name": "r²SCAN with spin–orbit coupling", "program": "dft", "known_error": "In our tests on 11 semiconductors with no atom heavier than tellurium, r²SCAN's split-off energies were typically 5% under the measured ones (in Carrier and Wei, arXiv:cond-mat/0403409), while its gaps are usually too narrow, and its spin splittings have had only one test against measurement (Sakano et al., arXiv:1205.3005)."}, "notes": ["The bands, and so the gap, were made self-consistent with spin–orbit coupling, with no atom moved.", "The crystal has an inversion, which with time reversal keeps every level twofold, so no band's spins are split.", "Coordinates of k are in the reciprocal axes of the conventional cell.", "The remaining notes are on the crystal's structure and ground state.", "In a crystal of molecules, the gap in r²SCAN+rVV10 was typically 35 to 45% narrower than by G₀W₀ in our tests."], "values": {"r²SCAN_gap_without_the_coupling_eV": 3.56, "r²SCAN_gap_with_the_coupling_eV": 3.56, "valence_top_at": "zone-boundary point k = (0.5, −0.5, 0)", "conduction_bottom_at": "Γ", "valence_spin_splitting_meV": 0, "valence_spin_splitting_coefficient_α_eV_Å": 0, "conduction_spin_splitting_meV": 0, "conduction_spin_splitting_coefficient_α_eV_Å": 0}, "structure": {"cell": {"a": 7.205, "b": 8.173, "c": 11.488, "alpha": 100.84, "beta": 97.22, "gamma": 104.3}, "sites": [["C", "2i", -0.0054, 0.1835, 0.0836], ["C", "2i", 0.0176, 0.6255, 0.183], ["C", "2i", 0.0806, 0.7975, 0.4407], ["C", "2i", 0.077, 0.2781, 0.0028], ["C", "2i", 0.1137, 0.1514, 0.1763], ["C", "2i", 0.1431, 0.6374, 0.3971], ["C", "2i", 0.1948, 0.6261, 0.2709], ["C", "2i", 0.279, 0.3414, 0.0187], ["C", "2i", 0.2934, 0.9513, 0.8519], ["C", "2i", 0.3128, 0.6241, 0.4871], ["C", "2i", 0.3152, 0.2136, 0.1896], ["C", "2i", 0.3879, 0.7556, 0.269], ["C", "2i", 0.3978, 0.3088, 0.1119], ["C", "2i", 0.4471, 0.2538, 0.6369], ["C", "2i", 0.5002, 0.761, 0.4884], ["H", "2i", 0.0252, 0.0899, 0.4337], ["H", "2i", 0.0168, 0.5283, 0.3926], ["H", "2i", 0.0513, 0.0752, 0.2362], ["H", "2i", 0.1956, 0.7577, 0.0873], ["H", "2i", 0.2129, 0.4957, 0.2438], ["H", "2i", 0.2475, 0.0665, 0.8418], ["H", "2i", 0.259, 0.858, 0.7648], ["H", "2i", 0.2752, 0.6336, 0.577], ["H", "2i", 0.331, 0.4946, 0.4583], ["H", "2i", 0.3401, 0.4135, 0.9563], ["H", "2i", 0.315, 0.152, 0.6357], ["H", "2i", 0.3713, 0.8871, 0.2847], ["H", "2i", 0.4069, 0.1867, 0.2616], ["H", "2i", 0.4282, 0.7261, 0.1801], ["H", "2i", 0.3803, 0.2515, 0.4485], ["H", "2i", 0.4489, 0.9883, 0.8866], ["H", "2i", 0.4125, 0.3772, 0.6642], ["H", "2i", 0.4453, 0.6413, 0.8763], ["H", "2i", 0.4827, 0.89, 0.5222], ["O", "2i", 0.0142, 0.8001, 0.5427], ["O", "2i", 0.0896, 0.9158, 0.3874], ["O", "2i", 0.1474, 0.444, 0.8034], ["O", "2i", 0.2028, 0.873, 0.9386], ["N", "2i", 0.055, 0.7016, 0.0896]], "relaxed_in": "r²SCAN+rVV10", "starting_structure": "a measured one from the Crystallography Open Database"}, "ground_state": {"method": "r²SCAN+rVV10", "program": "dft", "energy_above_hull_meV_per_atom": 141, "magnetic_order": "none"}, "notes_on_the_results": {"notes": ["Without the coupling, neither edge is a threefold level that lies clear of the other bands, so no split-off energy is given.", "The remaining notes are on the crystal's structure and ground state.", "Its volume ends 6% smaller than in the measured structure from which it began. The calculation leaves out thermal and zero-point expansion."]}, "run_times": {"this_property": ["r²SCAN single point, 2 runs (78 atoms): 21 s (18 k-points) and 21 s (75 k-points) on 16 vCPUs.", "r²SCAN single point with band energies, 3 runs (78 atoms, 18 k-points): from 19 s (bands at 15 k-points) to 2.2 min (bands at 66 k-points) on 16 vCPUs, summing to 2.9 min.", "r²SCAN+SOC single point with band energies (78 atoms, 18 k-points, with a search for the band edges over many further k-points): 22 s on 16 vCPUs (AMD EPYC).", "Together these used 63 vCPU-minutes."]}}